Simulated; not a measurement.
{"formula": "SrC2", "space_group": "C2/c", "property": "spin–orbit splittings at the band edges", "method": {"name": "r²SCAN with spin–orbit coupling", "program": "dft", "known_error": "In our tests on 11 semiconductors with no atom heavier than tellurium, r²SCAN's split-off energies were typically 5% under the measured ones (in Carrier and Wei, arXiv:cond-mat/0403409), while its gaps are usually too narrow, and its spin splittings have had only one test against measurement (Sakano et al., arXiv:1205.3005)."}, "notes": ["The bands, and so the gap, were made self-consistent with spin–orbit coupling, with no atom moved.", "The crystal has an inversion, which with time reversal keeps every level twofold, so no band's spins are split.", "Coordinates of k are in the reciprocal axes of the conventional cell.", "The remaining notes are on the crystal's structure and ground state.", "The gap in r²SCAN is typically 20 to 30% too narrow, by our tests."], "values": {"r²SCAN_gap_without_the_coupling_eV": 2.53, "r²SCAN_gap_with_the_coupling_eV": 2.53, "valence_top_at": "near k = (0, 0.42, 0)", "conduction_bottom_at": "zone-boundary point k = (1, 0, 0)", "valence_spin_splitting_meV": 0, "valence_spin_splitting_coefficient_α_eV_Å": 0, "conduction_spin_splitting_meV": 0, "conduction_spin_splitting_coefficient_α_eV_Å": 0}, "structure": {"cell": {"a": 7.04, "b": 4.455, "c": 7.717, "beta": 107.29}, "sites": [["Sr", "4e", 0, 0.1796, 0.25], ["C", "8f", 0.2218, 0.3543, 0.9439]], "relaxed_in": "r²SCAN", "starting_structure": "a calculated one from the Materials Project"}, "ground_state": {"method": "r²SCAN", "program": "dft", "energy_above_hull_meV_per_atom": 0, "magnetic_order": "none"}, "notes_on_the_results": {"notes": ["Without the coupling, neither edge is a threefold level that lies clear of the other bands, so no split-off energy is given."]}, "run_times": {"this_property": ["r²SCAN+SOC single point with band energies (6 atoms, 72 k-points, with a search for the band edges): 44 s on 16 vCPUs (AMD EPYC)."]}}